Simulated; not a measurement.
{"film": "amorphous In–Ga–Zn oxide (In:Ga:Zn = 2:1:3)", "defect": "one H in an oxygen vacancy", "method": "Plane-wave PAW DFT in VASP 6.6.1, with the potentials In_d, Ga_d_GW, Zn, O and H, at 450 eV, in a periodic amorphous cell of about 72 metal atoms, made self-consistent at the one k-point (¼, ¼, ¼). Each run begins with a rough one in PBEsol, which in a charged cell gives a BRMIX warning, as it starts from neutral atoms. Every run is a single point at a structure that r²SCAN relaxed in our DFT code, in a cell that a learned potential had quenched. A defect's structure is a minimum from a search about one site. It needn't be the lowest there, nor its charge the stable one. The cell has one defect for about 100 O, and a uniform background cancels any charge. Its O are matched to the perfect film's by the least movement, which also names any vacant site, and a distance from the defect is from the nearest of that site and its H. r²SCAN and LAK are meta-GGAs, and HSE06 is a screened hybrid. A shift is a core electron's binding energy, as XPS sees it, less its element's mean in the perfect cell. An initial-state shift has no hole, and is that of the depth of r²SCAN's 1s level, for the metals too. A shift with the hole comes from the cost in total energy of taking an electron from one atom's O 1s, In 3d, Ga 2p or Zn 2p shell and out of the cell, while the valence electrons relax, without spin, and the atoms and the other core electrons are held. That cost less the 1s level's depth is set against its mean over eight O, or two atoms of that metal, drawn at random from the perfect cell, and the difference is added to the initial-state shift. A defect's cell is aligned with the perfect one on the levels of the half of the atoms that lie furthest from the defect. The atoms described are any hydroxyl's O, the nearest metal to any H on metal and, where electrons are trapped, the nearby metal or pair of metals whose spheres gain most s electrons in r²SCAN. Beside an H, those must also match the metals that hold the electrons in our DFT code. If that leaves no O or no metal, the most changed one is added, which is that within 4 Å whose 1s level the defect moves most, up or down. In, Ga and Zn count as bonded to O within 2.65, 2.35 and 2.5 Å, and to H within 2.45, 2.2 and 2.25, and H to O within 1.3.", "film's_making": "The film is modelled by 7 cubic, periodic and stoichiometric cells of 162 atoms, with no surface and no hydrogen of their own. A learned potential cooled each from a melt, at 10 K/ps from 1,900 to 700 K, at no pressure. 3 more of this film's cells were dropped for beginning to crystallise. r²SCAN relaxed the cells to zero pressure, though a cube keeps a shear stress of about 1 GPa, and aged them: it put a vacancy (neutral, and +2) or a proton at each O, or a hydride beside each metal atom, relaxed, undid that and relaxed again, and kept any form that was over 0.04 eV lower with no O–O or metal–metal bond. A wider search can still find lower ones. A sputtered or ALD film isn't made so, and its structure may differ.", "known_errors": "An initial-state shift can have the wrong sign beside a defect: in our first 450 or so defects, r²SCAN's hole added 0.4 to 1.0 eV at a hydroxyl, and took 0.3 to 1.0 eV from a metal with trapped electrons, 0.2 ± 0.1 from a hydride's metal and 0.1 ± 0.2 from an O beside a vacancy. Beside a charged defect that was alone, with no free carriers, the shifts would be roughly 0.2 eV higher for each positive charge and lower for each negative one, which can be 100% of them, and that isn't added. The few drawn atoms leave the zero of the shifts with a hole unsure by about 0.04 eV, or 8% of a shift of 0.5 eV. In five defects' cells, a cutoff of 600 eV or four k-points moved r²SCAN's shifts by at most 0.01 eV, or 2% of their mean size. Between gases, such shifts were within about 5% of those of PySCF with all electrons, though each metal had only two or three gases. No larger cell was tried, and no second code has repeated a film.", "lab_check": "Against hydroxyls' measured O 1s shifts in eight crystalline hydroxides and oxyhydroxides, r²SCAN's were 14% (0.16 eV) off on average, mostly too small, which passes our bar of 25%. LAK's and HSE06's were 12% off. In amorphous InGaZnO₄, ZnGa₂O₄ and ZnAl₂O₄, seven separations of O 1s from a metal's line, less the same in that metal's own oxide, were 92% (0.23 eV) off in r²SCAN, which misses that bar, though the sources themselves scatter by 0.1 to 0.3 eV. The shifts of metal–metal bonds in GaSe and InSe had the right sign and were 33% too small, but are too few for a test. No shift at a vacancy or a hydride was checked.", "series": "XPS shifts: single H atoms in oxygen vacancies in amorphous In–Ga–Zn oxide (In:Ga:Zn = 2:1:3)", "cell": {"name": "cell 7, site 161", "atoms_with_no_defect": "In24 Ga12 Zn36 O90", "side_Å": 12.76, "film's_density_g/cm³": 6.06}, "charge": "+1", "hydrogen_is": "H on metal", "metals_about_the_vacant_site_in_the_perfect_film": "In2Zn2", "atoms_within_4_Å_of_the_defect_or_described_below,_by_their_numbers_in_this_cell,_xyz_in_Å": "the vacant site: -0.22 0.14 -0.22; H 161: 0.00 0.00 0.00; Zn 56: 0.35 -1.14 1.25; In 9: -0.60 2.33 0.14; In 11: 0.49 0.47 -2.37; O 150: -2.43 1.74 -0.85; O 117: 2.26 -0.39 1.62; O 93: -0.72 1.74 2.09; Zn 61: 2.46 1.37 0.72; O 121: 1.22 -1.47 -2.27; O 96: 0.04 2.57 -1.93; Zn 63: -3.19 -0.08 -0.44; O 100: 0.57 -2.96 0.41; O 94: -1.42 -0.26 -3.00; O 120: -2.74 -0.31 1.49; O 138: 2.41 1.38 -1.31; O 133: 1.36 3.06 0.61; O 75: -2.78 -2.05 -0.77; O 140: 0.01 -1.58 3.19; Zn 57: 1.99 -2.76 -1.04; Zn 60: -1.35 -3.35 0.01; Ga 24: -2.45 1.25 2.48; Zn 44: -2.00 -2.06 -2.59", "atoms": [{"line": "O 1s of atom 96", "is": "the most changed O within 4 Å", "neighbours_(and_how_many_O_each_metal_has)": "In at 2.15 Å (6 O), In at 2.15 Å (6 O), In at 2.18 Å (5 O), In at 2.19 Å (5 O)", "from_the_defect_Å": 2.98, "in_the_perfect_film": "In at 2.12 Å (6 O), In at 2.13 Å (6 O), In at 2.21 Å (6 O), In at 2.26 Å (6 O)", "moved_from_there_Å": 0.08, "initial-state_shift_in_r²SCAN_eV": 0.62, "of_which_the_change_from_the_perfect_film_eV": 0.47, "shift_with_the_hole_eV": {"r²SCAN": 0.38, "LAK": 0.39, "HSE06": 0.44}}, {"line": "Zn 2p of atom 56", "is": "the nearest metal to an H on metal", "neighbours": "O at 2.01, 2.01 and 2.08 Å; H at 1.73 Å; nearest metal Zn at 3.05 Å", "from_the_defect_Å": 1.73, "in_the_perfect_film": "O at 1.98, 2.03, 2.04 and 2.09 Å; nearest metal Zn at 3.07 Å", "moved_from_there_Å": 0.07, "initial-state_shift_in_r²SCAN_eV": 0.82, "of_which_the_change_from_the_perfect_film_eV": 0.5, "shift_with_the_hole_eV": {"r²SCAN": 0.57, "LAK": 0.6, "HSE06": 0.59}}], "other_atoms_within_4_Å": {"columns": "the atom (and its neighbours), its distance from the defect in Å, its initial-state shift in r²SCAN, and the change in that from the perfect film, in eV", "rows": ["In 9 (5 O and 1 H, was 6 O) 2.25 0.09 0.46", "In 11 (5 O, was 6 O) 2.29 0.16 0.47", "O 150 (In3Zn) 2.79 0.04 0.20", "O 117 (InGaZn2) 2.80 0.84 0.06", "O 93 (In2Ga) 2.81 0.05 0.25", "Zn 61 (4 O) 2.91 0.32 0.10", "O 121 (InGaZn) 2.97 -0.15 0.18", "Zn 63 (4 O, was 5 O) 2.99 0.46 0.45", "O 100 (Zn4) 3.04 0.43 0.08", "O 94 (InZn2, was InZn3) 3.05 -0.24 -0.10", "O 120 (Ga2Zn) 3.07 0.36 0.18", "O 138 (In2GaZn) 3.07 0.27 0.19", "O 133 (In3Zn) 3.41 0.08 0.14", "O 75 (Zn4) 3.41 0.59 0.13", "O 140 (In3Zn) 3.56 0.01 0.05", "Zn 57 (4 O) 3.56 0.03 0.04", "Zn 60 (4 O) 3.61 0.12 0.20", "Ga 24 (4 O) 3.67 -0.02 0.08", "Zn 44 (4 O) 3.69 0.26 0.04"]}, "initial-state_shifts_in_r²SCAN_of_the_cell's_89_O": {"mean_change_from_the_perfect_film_of_the_12_within_4_Å_eV": 0.15, "greatest_eV": {"here": 0.95, "at_the_same_sites_in_the_perfect_film": 0.89}, "number_over_+0.8_eV": {"here": 2, "at_the_same_sites_in_the_perfect_film": 1}}, "rough_addition_to_the_shifts_beside_the_defect_if_it_were_alone,_with_no_background_or_free_carriers,_as_a_point_charge_in_the_film's_calculated_static_permittivity_eV": 0.18, "mean_seconds_for_one_hole_on_16_vCPUs,_with_the_last_two_starting_from_r²SCAN's_orbitals": {"the start in PBEsol": 228, "r²SCAN": 380, "LAK": 478, "HSE06": 2596}, "run_times": ["r²SCAN ground state, with core levels and field gradients, in VASP, 2 runs (162 atoms): 465 to 990 s each on 16 vCPUs (Intel Xeon).", "single points with a core hole in r²SCAN, then LAK, then HSE06, in VASP, 2 runs (162 atoms): 2,869 to 4,498 s each on 16 vCPUs (AMD EPYC).", "LAK ground state, with core levels and field gradients, in VASP (162 atoms): 665 s on 16 vCPUs (AMD EPYC).", "HSE06 ground state, with core levels and field gradients, in VASP (162 atoms): 2,839 s on 16 vCPUs (Intel Xeon)."]}